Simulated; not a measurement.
{"material": "amorphous Si₅₂H₄₈ at 2.115 g/cm³", "nominal_atomic_percent": {"H": 48.0, "Si": 52.0}, "how_its_cells_were_made": "Learned potentials (NEPs) cooled 6 melts of about 150 atoms (starting temperature 1600 to 2000 K) at 4.3 to 67 K/ps, at the stated density. Of several coolings of each, the amorphous one of lowest energy was annealed by the learned potential PET-MAD. The amorphous ones were 6 from NEP89. VASP, in r²SCAN+rVV10 without spin, then relaxed each glass's atoms at 0 K. Springs hindered gas molecules from forming while it was hot. The density is an input. So fast a quench leaves far more dangling bonds than a real film has, and the composition may really crystallise or unmix.", "cell": "Number 3 of 6. One cell's values scatter about the glass's.", "atoms_in_the_cell": {"H": 72, "Si": 78}, "structure": {"method": "A learned potential's quench, last relaxed in r²SCAN+rVV10 by our DFT code.", "cubic_cell_side_angstrom": 12.112, "positions_angstrom": {"H": [[3.24, 8.55, 2.83], [8.58, 8.18, 1.37], [7.31, 1.11, 1.41], [3.28, 10.9, 2.32], [7.02, 5.03, 4.22], [6.08, 4.16, 2.56], [11.94, 8.77, 3.44], [9.85, 7.67, 3.19], [9.02, 3.69, 2.1], [1.0, 9.41, 5.49], [3.31, 1.98, 0.38], [6.87, 8.27, 11.54], [4.57, 9.16, 9.67], [10.63, 3.05, 8.3], [3.3, 12.09, 8.97], [10.43, 11.89, 0.29], [12.09, 10.83, 3.97], [0.84, 1.64, 11.22], [11.66, 0.97, 5.37], [0.17, 4.18, 4.55], [2.45, 1.42, 10.74], [4.54, 7.47, 11.19], [5.03, 2.97, 11.01], [8.85, 3.35, 4.65], [9.45, 3.7, 10.2], [6.1, 9.78, 0.59], [2.29, 5.93, 10.55], [7.47, 6.55, 7.42], [6.47, 7.43, 9.44], [2.02, 9.78, 3.94], [1.1, 4.92, 11.92], [4.51, 11.49, 0.84], [9.46, 5.16, 7.71], [6.99, 3.82, 10.49], [1.93, 0.06, 3.58], [11.85, 6.37, 3.46], [0.09, 8.61, 1.14], [5.49, 1.03, 0.69], [11.59, 8.9, 11.13], [4.34, 5.75, 10.17], [6.41, 0.14, 3.49], [8.11, 10.4, 0.46], [1.74, 11.45, 10.38], [1.25, 6.61, 1.68], [3.55, 3.86, 3.56], [5.93, 5.13, 6.34], [4.34, 0.03, 3.54], [1.21, 2.08, 4.52], [6.33, 5.25, 8.92], [1.61, 0.04, 0.61], [8.19, 2.0, 2.77], [8.01, 3.97, 8.81], [11.91, 10.61, 0.45], [1.66, 7.64, 3.54], [1.6, 3.57, 10.45], [10.35, 4.67, 3.85], [2.98, 4.3, 11.84], [7.14, 9.7, 10.6], [6.07, 6.03, 11.1], [1.71, 2.05, 1.5], [1.28, 11.39, 5.98], [10.3, 2.21, 3.73], [6.52, 0.37, 7.74], [5.57, 1.74, 5.97], [11.6, 11.81, 10.58], [6.44, 2.61, 7.64], [11.74, 0.41, 3.22], [11.35, 11.04, 5.78], [9.13, 12.04, 2.39], [7.74, 4.15, 6.41], [10.23, 1.22, 10.05], [8.89, 5.42, 5.43]], "Si": [[3.54, 5.13, 0.83], [10.3, 1.23, 0.6], [6.87, 6.87, 12.02], [1.27, 10.88, 3.29], [5.49, 7.99, 5.58], [9.21, 1.46, 7.28], [5.59, 4.08, 1.15], [11.22, 1.69, 2.71], [12.11, 4.17, 0.45], [5.81, 2.5, 4.7], [4.25, 10.92, 11.62], [10.83, 3.7, 9.62], [6.21, 10.84, 10.41], [4.86, 5.38, 8.83], [1.95, 3.33, 9.03], [3.85, 7.41, 0.4], [3.99, 9.81, 3.03], [8.83, 5.76, 11.69], [8.06, 2.18, 4.22], [1.57, 8.77, 9.85], [9.55, 6.92, 9.83], [2.44, 4.61, 2.88], [10.62, 5.83, 0.94], [6.6, 11.37, 4.68], [4.71, 10.14, 5.2], [11.67, 2.37, 11.27], [7.25, 0.77, 10.46], [10.12, 8.92, 10.92], [3.88, 10.79, 7.23], [9.16, 9.03, 6.04], [0.72, 8.62, 6.7], [0.95, 1.41, 8.12], [2.59, 9.34, 11.93], [6.05, 11.12, 8.1], [7.92, 9.64, 7.85], [7.62, 6.11, 3.39], [9.19, 9.45, 0.85], [1.26, 4.83, 7.4], [3.56, 0.56, 10.31], [5.83, 7.06, 2.01], [7.77, 3.23, 7.56], [8.08, 1.69, 0.29], [4.29, 7.14, 7.41], [11.78, 4.01, 5.94], [8.48, 0.29, 5.48], [0.55, 11.78, 9.55], [0.88, 3.06, 2.22], [1.16, 10.78, 0.98], [5.3, 1.99, 9.92], [2.58, 1.88, 5.03], [11.38, 1.82, 6.55], [2.3, 6.5, 4.21], [9.79, 10.29, 9.1], [5.06, 4.63, 5.24], [4.59, 6.55, 4.0], [10.1, 10.84, 5.0], [2.26, 0.22, 6.61], [0.31, 7.21, 0.69], [4.53, 2.02, 1.21], [7.63, 9.77, 3.46], [9.23, 0.42, 9.3], [4.18, 1.49, 3.42], [1.01, 6.69, 10.61], [11.16, 7.61, 3.91], [3.2, 3.72, 6.27], [9.62, 10.68, 2.75], [7.64, 7.9, 4.77], [9.5, 4.97, 2.69], [3.53, 8.94, 8.62], [5.97, 9.34, 1.99], [7.49, 3.87, 11.88], [10.03, 5.42, 6.37], [7.66, 7.47, 8.57], [4.14, 3.26, 8.34], [11.57, 5.86, 9.12], [12.08, 9.85, 8.49], [2.16, 6.76, 6.54], [10.86, 7.54, 6.22]]}}, "density": {"method": "It's an input.", "g_per_cm3": 2.12}, "pressure": {"method": "The static pressure at that density, in r²SCAN+rVV10 by our DFT code.", "known_error": "It was within 1.5 GPa of VASP's in 19 films. It depends on the quench, and isn't a prediction of a deposited film's stress.", "gpa": 8.4}, "thermal_conductivity": {"method": "Calculated by the harmonic theory of Allen and Feldman, in r²SCAN+rVV10 without spin, by our plane-wave PAW DFT code. That relaxed the cell's atoms again at its volume, to 0.003 eV/Å, and found its force constants by perturbation theory, at 500 eV and the k-point (¼, ¼, ¼). They were interpolated to 4×4×4 wavevectors. The long-ranged forces of the Born charges are left out in this cell, where the filled and empty levels at that k-point, which may be a defect's, lie within 0.5 eV, and the levels there are smeared by 0.05 eV. A mode's diffusivity sums its couplings to the others by the heat flux, and we gave that sum's delta function a Gaussian's standard deviation of 1.1 meV, which is four spacings of the lower half of the modes. The modes have Bose–Einstein statistics, and the structure is frozen at every temperature. Anharmonicity, the long free paths of sound waves, any electrons' heat and a film's interfaces are left out.", "known_error": "It failed its check, and can read far too low. For 17 films of silicon nitride, silicon and carbon at room temperature, it gave a median 0.7 of the measured value, and 0.4 to 1.0 for eight in ten. It told them apart no better than one constant does. Hydrogenated silicon came out at a third of the measured value, and a bulk diamond-like carbon at under a tenth. Three carbon films read 0.8 to 1.5 at room temperature, and 0.4 to 0.9 at 100 K.", "at_300_k_w_per_m_k": 0.584, "along_x_y_and_z_at_300_k_w_per_m_k": [0.626, 0.58, 0.545], "by_temperature_w_per_m_k": {"100 K": 0.349, "150 K": 0.442, "200 K": 0.506, "250 K": 0.551, "300 K": 0.584, "400 K": 0.624, "500 K": 0.647, "600 K": 0.661}}, "run_times": ["r²SCAN+rVV10 relaxation, perturbation theory and Allen–Feldman sums in our DFT code (150 atoms): 1,723 s on 16 vCPUs (AMD EPYC)."]}